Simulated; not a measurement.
{"formula": "NaCu5O2(SeO3)2Cl3", "space_group": "Pnma", "property": "electric field gradients and quadrupole couplings", "method": {"name": "r²SCAN+U (U = 3 eV on Cu)", "program": "dft", "known_error": "In our tests on 74 crystals, none a known magnet or with a U, 83 quadrupole couplings lay typically 10% from the measured ones, but small ones can be far off, and in four salts with nearly degenerate d orbitals Fe's Mössbauer splittings were mostly 1.6 to 3 times too large."}, "notes": ["The gradients are for atoms at rest. Vzz is the tensor's principal value of largest size. A coupling is the size of eQVzz/h, for the isotope's tabulated quadrupole moment Q (Stone, IAEA, INDC(NDS)-0833, 2021). A site's number counts its element's sites in the structure's order.", "The gradients are those of the magnetic state, whose order, uneven filling of the orbitals or slight distortion can give a site a gradient or an asymmetry that the structure's symmetry forbids. Where it makes a site's atoms differ, the largest is given. An NQR line leaves out the hyperfine field of that order, which would split it.", "The remaining notes are on the crystal's structure and ground state.", "In our tests on ten oxides and oxychlorides of divalent Cu, the gap in r²SCAN with a U missed measured ones by 0.4 eV on average, and was from 1.0 too narrow to 0.4 too wide.", "r²SCAN+U can choose the wrong magnetic order, or give one to a crystal that really has none."], "caution": "Some of these results are doubtful; see the notes after them.", "structure": {"cell": {"a": 17.76, "b": 6.447, "c": 10.511}, "sites": [["Na", "4c", 0.094, 0.25, 0.2308], ["Cu", "4c", 0.2809, 0.25, 0.7229], ["Cu", "4c", 0.3663, 0.25, 0.0019], ["Cu", "4c", 0.4008, 0.25, 0.5007], ["Cu", "8d", 0.2375, 0.501, 0.9698], ["Se", "4c", 0.0694, 0.25, 0.9214], ["Se", "4c", 0.1146, 0.25, 0.5833], ["Cl", "4c", 0.2458, 0.25, 0.2236], ["Cl", "4c", 0.4119, 0.25, 0.7471], ["Cl", "4c", 0.4642, 0.25, 0.1334], ["O", "4c", 0.006, 0.25, 0.0435], ["O", "4c", 0.17, 0.25, 0.7123], ["O", "4c", 0.2726, 0.25, 0.9025], ["O", "4c", 0.2956, 0.25, 0.5435], ["O", "8d", 0.1252, 0.0497, 0.9743], ["O", "8d", 0.1511, 0.053, 0.4894]], "relaxed_in": "r²SCAN+U (U = 3 eV on Cu)", "starting_structure": "a calculated one from the Materials Project"}, "values": {"sites": {"Na": {"Vzz_1e21_V_per_m2": -1.25, "asymmetry": 0.41, "isotope": "23Na", "quadrupole_coupling_size_MHz": 3.14, "highest_NQR_line_MHz": 1.61}, "Cu1": {"Vzz_1e21_V_per_m2": -9.55, "asymmetry": 0.12, "Vzz_axis": "along b", "isotope": "63Cu", "quadrupole_coupling_size_MHz": 50.8, "highest_NQR_line_MHz": 25.5}, "Cu2": {"Vzz_1e21_V_per_m2": -13.9, "asymmetry": 0.08, "Vzz_axis": "at 89° to its shortest bond (to O)", "isotope": "63Cu", "quadrupole_coupling_size_MHz": 74.0, "highest_NQR_line_MHz": 37.0}, "Cu3": {"Vzz_1e21_V_per_m2": -13.7, "asymmetry": 0.7, "Vzz_axis": "at 90° to its shortest bond (to O)", "isotope": "63Cu", "quadrupole_coupling_size_MHz": 72.7, "highest_NQR_line_MHz": 39.2}, "Cu4": {"Vzz_1e21_V_per_m2": -10.8, "asymmetry": 0.18, "Vzz_axis": "at 87° to its shortest bond (to O)", "isotope": "63Cu", "quadrupole_coupling_size_MHz": 57.3, "highest_NQR_line_MHz": 28.8}, "Se1": {"Vzz_1e21_V_per_m2": -34.6, "asymmetry": 0.05}, "Se2": {"Vzz_1e21_V_per_m2": -36.8, "asymmetry": 0.06}, "Cl1": {"Vzz_1e21_V_per_m2": -2.7, "asymmetry": 0.18, "isotope": "35Cl", "quadrupole_coupling_size_MHz": 5.33, "highest_NQR_line_MHz": 2.68}, "Cl2": {"Vzz_1e21_V_per_m2": 6.48, "asymmetry": 0.7, "isotope": "35Cl", "quadrupole_coupling_size_MHz": 12.8, "highest_NQR_line_MHz": 6.9}, "Cl3": {"Vzz_1e21_V_per_m2": 12.5, "asymmetry": 0.02, "isotope": "35Cl", "quadrupole_coupling_size_MHz": 24.7, "highest_NQR_line_MHz": 12.4}, "O1": {"Vzz_1e21_V_per_m2": 13.1, "asymmetry": 0.43, "isotope": "17O", "quadrupole_coupling_size_MHz": 8.13, "highest_NQR_line_MHz": 2.36}, "O2": {"Vzz_1e21_V_per_m2": 13.9, "asymmetry": 0.26, "isotope": "17O", "quadrupole_coupling_size_MHz": 8.61, "highest_NQR_line_MHz": 2.55}, "O3": {"Vzz_1e21_V_per_m2": -3.64, "asymmetry": 0.55, "isotope": "17O", "quadrupole_coupling_size_MHz": 2.25, "highest_NQR_line_MHz": 0.641}, "O4": {"Vzz_1e21_V_per_m2": -1.32, "asymmetry": 0.87, "isotope": "17O", "quadrupole_coupling_size_MHz": 0.818, "highest_NQR_line_MHz": 0.221}, "O5": {"Vzz_1e21_V_per_m2": 13.9, "asymmetry": 0.59, "isotope": "17O", "quadrupole_coupling_size_MHz": 8.62, "highest_NQR_line_MHz": 2.44}, "O6": {"Vzz_1e21_V_per_m2": 13.6, "asymmetry": 0.38, "isotope": "17O", "quadrupole_coupling_size_MHz": 8.39, "highest_NQR_line_MHz": 2.45}}}, "ground_state": {"method": "r²SCAN+U", "program": "dft", "energy_above_hull_meV_per_atom": 10, "magnetic_order": "antiferromagnetic"}, "notes_on_the_results": {"notes": ["By Löwdin's projections, Cu2's d orbitals hold 9.30 electrons, and dxy + dx²−y² − (dxz + dyz)/2 − dz² is −0.63, with z along the axis of Vzz; Cu3's d orbitals hold 9.27 electrons, and dxy + dx²−y² − (dxz + dyz)/2 − dz² is −0.62, with z along the axis of Vzz; Cu4's d orbitals hold 9.27 electrons, and dxy + dx²−y² − (dxz + dyz)/2 − dz² is −0.62, with z along the axis of Vzz. These counts move charge from anions to cations, so they compare only between sites with like neighbours, and to about 0.03 electron. A positive imbalance makes Vzz more positive, but uneven p orbitals, which aren't counted, often outweigh it.", "Where the asymmetry is near 1, Vzz's sign and axis say little.", "The remaining notes are on the crystal's structure and ground state.", "The electrons with a U may settle in several states, and this is the lowest that a search found in this cell."]}, "run_times": {"this_property": ["r²SCAN+U single point with electric field gradients (76 atoms, 36 k-points, spin-polarised): 7.0 min on 16 vCPUs (Intel Xeon).", "r²SCAN+U single point (76 atoms, 36 k-points, spin-polarised): 15 min on 16 vCPUs (Intel Xeon).", "Together these used 5.9 vCPU-hours."]}}